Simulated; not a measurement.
{"reaction": "Se(NMe2)2 → Se(NMe2) + NMe2", "what": "Loss of NMe2 from bis(dimethylamido)selenium as a radical, in the gas", "ligands": {"NMe2": "dimethylamido"}, "about": "Each species is calculated as one uncharged molecule in vacuum, in its lowest form found, whatever its form in a real solid, liquid or vapour. Molecules are chosen to fill series, and some have never been made.", "series": ["Loss of NMe2 from M(NMe2)2 as a radical, in the gas", "Loss of X from SeX2 as a radical, in the gas", "Loss of NMe2 from Se(NMe2)Z as a radical, in the gas"], "method": {"program": "The DFT code, in Gaussian basis sets, with all electrons and scalar relativity (X2C).", "structures": "Shapes, conformers and spins were searched with the learned potential OrbMol-v2. The lowest few of each spin were then relaxed in PBE0-D3(BJ), which also gave the harmonic vibrations. That used x2c-TZVPPall on C and H, and the energies' basis on other atoms.", "energies": "Single points on those structures, each with a search for lower electronic states, in x2c-TZVPPall (quadruple zeta from K on) with added diffuse functions, and with no counterpoise correction. Open shells are unrestricted, and so is a singlet where that lowers it. Each species has the spin that is lowest in ωB97M-V, which is the main method. ωB97M(2) is a double hybrid.", "CCSD(T)": "On restricted Hartree–Fock orbitals, in x2c-TZVPPall, plus MP2's change on going to x2c-QZVPPall with added diffuse functions. Hf to Hg instead have cc-pwCVTZ-PP and cc-pwCVQZ-PP, with core potentials. The valence is correlated, with any shells just under it, and the rest is frozen. It isn't extrapolated to a complete basis.", "thermal_terms": "An ideal gas at 1 bar, of rigid rotors with PBE0-D3(BJ)'s unscaled harmonic vibrations. The entropy of modes under about 100 cm⁻¹ is damped by Grimme's formula. Only one conformer counts, so entropies and free energies of floppy molecules are rough. All the methods share these terms, and the spin–orbit shift.", "charges_and_bond_orders": "Intrinsic charges and spin populations come from the DFT code's own form of intrinsic atomic orbitals, and bond orders are Wiberg–Mayer indices in similar orbitals.", "spin_orbit_coupling": "Only degenerate radicals' first-order lowering is counted, from their PBE0 orbitals, or for a free atom from the DFT code's built-in PBE atom."}, "check_against_measurements": "This reaction counts as unchecked, as the check had too few cases like it. On 36 measured main-group bond enthalpies (nearly all to H, halogens or alkyls, and none of them to Ga or In), ωB97M-V is off by a mean of 10 kJ/mol (3.1%), and passes the marks that were set beforehand.", "check_of_the_search": "Of 139 random reactions that were searched again, with 2.5 times the effort and other random starts, 0 of 263 species and 2 of 32 saddles came out over 4 kJ/mol lower. The largest fall in a barrier was 41 kJ/mol (13%). The reaction enthalpies moved by a mean of 0.1 kJ/mol (0.04%). That leaves out 1 whose repeat hadn't ended.", "products_less_reactants": {"enthalpy_at_298_K_kJ_per_mol": {"ωB97M-V": 178.0, "PBE0-D3(BJ)": 170.1, "r²SCAN-D4": 154.6, "ωB97M(2)": 189.5, "CCSD(T)": 187.1}, "agreement": "The 5 values agree on its sign. They span 35 kJ/mol, or 20% of ωB97M-V's.", "its_parts_kJ_per_mol": {"ωB97M-V electronic energy": 189.5, "spin–orbit shift": 0.0, "PBE0-D3(BJ) zero-point energy": -15.1, "heating to 298 K": 3.6}, "PBE0-D3(BJ)_entropy_at_298_K_J_per_mol_K": 205, "ωB97M-V_Gibbs_energy_at_1_bar_kJ_per_mol": {"298 K": 117, "500 K": 76, "700 K": 36}, "D3(BJ)_dispersion's_part_of_PBE0's_value_kJ_per_mol": 15.6}, "the_broken_bond_in_PBE0-D3(BJ)": {"ligand": "NMe2", "distances_Å": {"Se–N": 1.828}, "bond_order": 0.93, "relaxed_force_constant_N_per_m": 272, "ligand's_intrinsic_charge_e": -0.22, "ligand's_Bader_charge_e": -0.37, "electronic_energy_to_part_the_unrelaxed_fragments_kJ_per_mol": 191, "their_relaxation_afterwards_kJ_per_mol": {"the rest": -7, "the ligand": -2}}, "ceilings_on_the_rate": {"method": "A rough ceiling, as no path was searched: the equilibrium constant, times the rate at which the two products would rejoin if every collision of hard spheres 5 Å across did so, and at most kT/h. A barrier to rejoining, a change of spin or the need to line up makes the real rate lower, perhaps by powers of ten. It's the forward rate alone, in the high-pressure limit, so a small molecule at a reactor's pressure can be far slower, and a surface far faster. The rates aren't checked against measurements, and an error of 10 kJ/mol changes one 8-fold at 300 °C. The methods share their entropies, whose error can be tenfold too, and isn't in the spread.", "200 °C": {"log10_of_the_rate_per_s": {"ωB97M-V": 0.8, "PBE0-D3(BJ)": 1.7, "r²SCAN-D4": 3.4, "ωB97M(2)": -0.4, "CCSD(T)": -0.2}, "spread_across_methods_in_powers_of_ten": 3.9, "in_ωB97M-V": {"set_by": "the products' parting", "ΔH_kJ_per_mol": 177, "log10_of_the_prefactor_of_exp(−ΔH/RT)_per_s": 20.3}}, "300 °C": {"log10_of_the_rate_per_s": {"ωB97M-V": 4.2, "PBE0-D3(BJ)": 4.9, "r²SCAN-D4": 6.3, "ωB97M(2)": 3.1, "CCSD(T)": 3.4}, "spread_across_methods_in_powers_of_ten": 3.2, "in_ωB97M-V": {"set_by": "the products' parting", "ΔH_kJ_per_mol": 176, "log10_of_the_prefactor_of_exp(−ΔH/RT)_per_s": 20.2}}, "400 °C": {"log10_of_the_rate_per_s": {"ωB97M-V": 6.5, "PBE0-D3(BJ)": 7.1, "r²SCAN-D4": 8.3, "ωB97M(2)": 5.6, "CCSD(T)": 5.8}, "spread_across_methods_in_powers_of_ten": 2.7, "in_ωB97M-V": {"set_by": "the products' parting", "ΔH_kJ_per_mol": 174, "log10_of_the_prefactor_of_exp(−ΔH/RT)_per_s": 20.1}}}, "species": [{"species": "Se(NMe2)2", "name": "bis(dimethylamido)selenium", "formula": "C4H12N2Se", "spin": "singlet", "starts_relaxed": {"by the learned potential": 32, "by DFT, until clearly higher": 1}, "in_PBE0-D3(BJ)": {"bonds_to_the_centre": [{"ligand": "NMe2", "count": 2, "distances_Å": {"Se–N": 1.828}, "bond_order": 0.93, "relaxed_force_constant_N_per_m": 272, "ligand's_intrinsic_charge_e": -0.22}], "angles_degrees": {"N–Se–N": [110]}, "centre's_charge_e": {"intrinsic": 0.43, "Bader": 0.74}, "dipole_moment_D": 1.86, "highest_filled_level_eV": -6.14, "orbital_gap_eV": 5.87, "zero_point_energy_kJ_per_mol": 432.1, "entropy_at_298_K_J_per_mol_K": 402, "strongest_harmonic_infrared_bands_[cm⁻¹,km/mol]": [[975, 83], [1243, 62], [2980, 82], [2986, 182], [3046, 201]], "atoms_Å": "Se 0.000 0.000 0.000; C 0.972 2.182 -1.487; N -0.054 1.736 -0.572; C -1.347 2.326 -0.830; H 0.740 1.948 -2.537; H 1.084 3.268 -1.407; H 1.923 1.717 -1.232; H -1.276 3.415 -0.739; H -2.071 1.966 -0.100; H -1.727 2.102 -1.838; C 0.485 -1.302 -2.447; N -0.455 -1.129 -1.364; C -1.834 -1.159 -1.793; H 0.396 -0.525 -3.220; H 1.503 -1.290 -2.059; H 0.310 -2.270 -2.930; H -2.492 -1.043 -0.932; H -2.048 -2.123 -2.265; H -2.073 -0.371 -2.523"}}, {"species": "Se(NMe2)", "name": "(dimethylamido)selenium", "formula": "C2H6NSe", "spin": "doublet", "⟨S²⟩_in_ωB97M-V": 0.755, "starts_relaxed": {"by the learned potential": 16, "by DFT, until clearly higher": 1}, "in_PBE0-D3(BJ)": {"bonds_to_the_centre": [{"ligand": "NMe2", "count": 1, "distances_Å": {"Se–N": 1.782}, "bond_order": 1.29, "relaxed_force_constant_N_per_m": 443, "ligand's_intrinsic_charge_e": 0.02}], "centre's_charge_e": {"intrinsic": -0.02, "Bader": 0.21}, "centre's_intrinsic_spin_population": 0.62, "dipole_moment_D": 2.76, "highest_filled_level_eV": -5.78, "orbital_gap_eV": 3.23, "zero_point_energy_kJ_per_mol": 214.3, "entropy_at_298_K_J_per_mol_K": 327, "strongest_harmonic_infrared_bands_[cm⁻¹,km/mol]": [[1018, 31], [1250, 24], [1479, 30], [3010, 122], [3057, 55]], "atoms_Å": "Se 0.000 0.000 0.000; C 0.394 -1.980 1.979; N 0.806 -1.418 0.718; C 1.928 -2.065 0.088; H -0.458 -1.429 2.367; H 0.116 -3.033 1.855; H 1.214 -1.932 2.705; H 2.810 -2.020 0.737; H 2.154 -1.574 -0.855; H 1.703 -3.121 -0.102"}}, {"species": "NMe2", "name": "dimethylaminyl radical", "formula": "C2H6N", "smiles": "C[N]C", "spin": "doublet", "⟨S²⟩_in_ωB97M-V": 0.754}], "run_times": ["search over shapes, conformers and spins, with the learned potential OrbMol-v2, 3 runs (9 to 19 atoms): 11 to 105 s each on 4 vCPUs (AMD EPYC).", "PBE0-D3(BJ) relaxations and vibrations, in the DFT code (19 atoms): 194 s on 8 vCPUs (AMD EPYC).", "single points in four functionals, with PBE0's charges and bond orders, in the DFT code (19 atoms): 125 s on 8 vCPUs (Intel Xeon).", "PBE0-D3(BJ) relaxations and vibrations, in the DFT code, 2 runs (9 to 10 atoms): 16 to 176 s each on 4 vCPUs (AMD EPYC).", "single points in four functionals, with PBE0's charges and bond orders, in the DFT code, 2 runs (9 to 10 atoms): 31 to 104 s each on 4 vCPUs (AMD EPYC).", "CCSD(T) in a triple-zeta basis, and MP2 in a quadruple-zeta one, in the DFT code (19 atoms): 394 s on 16 vCPUs (AMD EPYC).", "CCSD(T) in a triple-zeta basis, and MP2 in a quadruple-zeta one, in the DFT code, 2 runs (9 to 10 atoms): 28 to 195 s each on 8 vCPUs (AMD EPYC).", "PBE0-D3(BJ) single points of the two unrelaxed fragments, in the DFT code (10 atoms): 12 s on 4 vCPUs (AMD EPYC)."]}